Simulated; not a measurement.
{"formula": "Ba3AgFe2O9", "space_group": "P-3m1", "property": "plasma frequency and Fermi velocity", "method": {"name": "r²SCAN+U (U = 2.5 eV on Fe)", "program": "The DFT code and BoltzTraP2 26.3.1", "known_error": "In our tests on 28 metals, its plasma frequencies missed the measured ones by 13% in the median and were mostly too high, most of all in the magnets Fe and FeSn, at 1.7 and 2.6 times the measured."}, "notes": ["BoltzTraP2 interpolated the bands from 449 irreducible k-points. The sums over the Fermi surface are at 300 K, without spin–orbit coupling. The plasma frequency is Drude's, unscreened. All electrons are taken to have one mean free path λ, which isn't calculated. Correlations that make electrons heavier are left out.", "These figures depend on the U, and this method can leave a real Mott insulator metallic.", "These are the figures of the magnetic order that is given, and can change much with that order.", "The remaining notes are on the crystal's structure and ground state.", "r²SCAN+U can choose the wrong magnetic order, or give one to a crystal that really has none."], "caution": "Some of these results are doubtful; see the notes after them.", "values": {"plasma_frequency_eV": 1.14, "rms_fermi_velocity_1e5_m_per_s": 2.06, "resistivity_times_mean_free_path_1e-16_ohm_m2": 86.5, "lowest_plasma_frequency_eV": 0.69, "highest_plasma_frequency_eV": 1.31, "resistivity_times_mean_free_path_along_best_axis_1e-16_ohm_m2": 68.6, "resistivity_times_mean_free_path_along_worst_axis_1e-16_ohm_m2": 181}, "structure": {"cell": {"a": 5.678, "c": 6.955}, "sites": [["Ag", "1a", 0, 0, 0], ["Ba", "1b", 0, 0, 0.5], ["Ba", "2d", "1/3", "2/3", 0.1671], ["Fe", "2d", "1/3", "2/3", 0.6636], ["O", "3f", 0.5, 0, 0.5], ["O", "6i", 0.1742, 0.8258, 0.82]], "relaxed_in": "r²SCAN+U (U = 2.5 eV on Fe)", "starting_structure": "a calculated one from the Alexandria database"}, "ground_state": {"method": "r²SCAN+U", "program": "dft", "energy_above_hull_meV_per_atom": 80, "magnetic_order": "antiferromagnetic"}, "notes_on_the_results": {"notes": ["The plasma frequency is 1.31 eV in the ab plane and 0.69 along c, with a root mean square of 1.14. On their own k-mesh, these sums have 0.15 states per eV and atom at the Fermi level.", "The resistivity times λ is 68.6 × 10⁻¹⁶ Ω m² in the ab plane and 181 along c, with a harmonic mean of 86.5.", "In this method it has few carriers, whose number rests on a slight overlap of the bands, so these figures are only rough.", "The remaining notes are on the crystal's structure and ground state.", "The crystal comes out as a metal with its U, which suits insulators: a U favours moments, and an order of charges or orbitals that would open a gap can be missed."]}, "run_times": {"this_property": ["r²SCAN+U single point with band energies, 8 runs (30 atoms, 243 k-points, spin-polarised): from 45 s (bands at 31 k-points) to 2.5 min (bands at 320 k-points) on 16 vCPUs (AMD EPYC), summing to 14 min.", "BoltzTraP2, band interpolation and Boltzmann transport, 4 runs (30 atoms, 24 bands): from 4 s (69 irreducible k-points) to 8 s (449 irreducible k-points) on 4 vCPUs (AMD EPYC), summing to 22 s.", "Together these used 3.8 vCPU-hours."]}}